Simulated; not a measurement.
{"formula": "KRhF6", "space_group": "R-3", "property": "effective masses", "method": {"name": "r²SCAN without spin–orbit coupling or phonons, as the bare bands' conductivity masses, averaged over each edge's carriers at 300 K", "program": "The DFT code and BoltzTraP2 26.3.1", "known_error": "We have no test on magnets or on bands as narrow as its electrons' and holes', whose masses depend strongly on the functional, and whose real carriers often hop as small polarons."}, "notes": ["A carrier's mass is the harmonic mean over directions.", "The distance to the next band is the least at one k-point, among the states within 0.1 eV of the edge.", "The masses are averaged over magnetic domains.", "The moments are held in their order, which a real crystal may have lost at 300 K. Another order, even of nearly the same energy, can halve or double a heavy mass.", "Values are capped at 50 mₑ. A heavier mass is only rough, and the interpolation's noise can make it far too light.", "The remaining notes are on the crystal's structure and ground state.", "r²SCAN can choose the wrong magnetic order, or give one to a crystal that really has none."], "caution": "Some of these results are doubtful; see the notes after them.", "structure": {"cell": {"a": 7.405, "c": 7.244}, "sites": [["K", "3a", 0, 0, 0], ["Rh", "3b", 0, 0, 0.5], ["F", "18f", 0.0639, 0.2288, 0.651]], "relaxed_in": "r²SCAN", "starting_structure": "a calculated one from the Materials Project"}, "values": {"electron_mass_mₑ": 40, "electron_masses_by_direction_mₑ": {"in the ab plane": 35, "along c": "over 50"}, "electron_density_of_states_mass_mₑ": 21, "effective_density_of_conduction_states_at_300_K_per_cm3": 2.5e+21, "distance_to_the_next_conduction_band_of_its_spin_eV": 0.0, "hole_mass_mₑ": "over 50", "hole_masses_by_direction_mₑ": {"in the ab plane": "over 50", "along c": 31}, "hole_density_of_states_mass_mₑ": 29, "effective_density_of_valence_states_at_300_K_per_cm3": 3.9e+21, "distance_to_the_next_valence_band_of_its_spin_eV": 0.52}, "ground_state": {"method": "r²SCAN", "program": "dft", "energy_above_hull_meV_per_atom": 0, "magnetic_order": "antiferromagnetic"}, "notes_on_the_results": {"notes": ["Electrons: 35.3 mₑ in the ab plane and 56 along c, with a harmonic mean of 40.3. Their density-of-states mass, with all bands and valleys, is 21.4 mₑ. At the edge's own wavevector, the next band of its spin lies 0.09 eV higher. Among the states within 0.1 eV of the edge, that vertical distance falls to zero.", "Holes: 94 mₑ in the ab plane and 31.4 along c, with a harmonic mean of 56. Their density-of-states mass, with all bands and valleys, is 29.0 mₑ. At the edge's own wavevector, the next band of its spin lies 0.58 eV lower. Among the states within 0.1 eV of the edge, that vertical distance falls to about 0.52 eV.", "The gap of these bands, 0.38 eV, is well under HSE06's, 2.06, so their edges may be other states than the real ones, or have other shapes.", "The magnetic cell is twice as large as the crystal's primitive cell. That folds the bands, so the next band can be the same one, brought from another wavevector.", "The remaining notes are on the crystal's structure and ground state.", "In its magnetic order, a distortion strains the crystal by up to 1.1% and shifts atoms by up to 0.03 Å, which is averaged out in the structure that is given.", "Without a U, the gap in r²SCAN of a compound with moments on an open d shell can be several times too narrow.", "The ground state leaves out spin–orbit coupling, which is strong on Rh, and can change or remove the moments, and with them the order and any gap."]}, "run_times": {"this_property": ["r²SCAN single point with band energies, 5 runs (16 atoms, 160 k-points, spin-polarised): from 16 s (bands at 1 k-point) to 52 s (bands at 320 k-points) on 16 vCPUs (AMD EPYC), summing to 2.6 min.", "BoltzTraP2, band interpolation and Boltzmann transport (16 atoms, 6 bands, 141 irreducible k-points): 4 s on 4 vCPUs (Intel Xeon).", "Together these used 42 vCPU-minutes."]}}